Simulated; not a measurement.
{"formula": "InAlP2", "space_group": "P-4m2", "property": "a dopant's or impurity's charge states, levels and formation energy", "of": {"defect": "interstitial Cl"}, "series": ["Guests between the atoms in InAlP2 (P-4m2)", "Cl between the atoms in different crystals"], "results": {"r²SCAN": {"method": {"name": "r²SCAN supercell at one k-point, searched from several starting structures in PBEsol, corrected for its size, and set against HSE06's band edges, with the energies of the states that are stable or nearly so from a larger supercell of 96 atoms", "program": "VASP 6.6.1 for the supercells and the alignment of the band edges, and our DFT code for the host's permittivities, gap in HSE06 and competing phases, with our own scripts for the search, the relaxations and the size correction", "known_error": "As it's run here, against 10 measured levels of interstitials (all in Si or Ge), this method was 0.08 eV off on average, or 7% of the gap (18% at worst), where guessing mid-gap is 27% off. Any that it didn't find in the gap (2) count as at its edge. That passed our mark. The tests of the method as it's run here weren't blind: the calculation, and our rules for which values count, were refined after results on those cases had been seen, though nothing was fitted to them. Formation energies were checked only for 8 interstitial 3d metals in Si, and were 0.43 eV (16%) from measured ones on average, and mostly too low.", "formation_energies": "They are VASP's, all lowered by 0.01 eV, which is our DFT code's difference from it on single points at a charge of +1, each with its own elements. That is because VASP's PAW files here are lighter."}, "values": {"host_band_gap_in_HSE06_eV": 2.27, "stable_charges": [1, 0, -1], "transition_levels": [{"charges": "+1/0", "above_valence_band_eV": 1.23, "below_conduction_band_eV": 1.03}, {"charges": "0/-1", "above_valence_band_eV": 1.44, "below_conduction_band_eV": 0.82}], "formation_energy_with_fermi_level_at_valence_band_top_eV": {"+1": 2.19, "0": 3.42, "-1": 4.87}, "formation_energy_with_fermi_level_in_mid_gap_eV": 3.32, "growth_for_these_energies": {"favours_the_defect": "most", "chemical_potentials_from_elements_at_0_K_eV": {"Cl": -1.88}, "in_equilibrium_with": ["the phases into which the crystal would decompose, in its place", "elemental P", "solid AlP from the Materials Project", "solid AlCl₃ from the Materials Project"]}, "unpaired_electrons": {"+1": 0, "0": 1, "-1": 0}, "capture_of_a_carrier": {"charge_before": -1, "captures": "hole", "zero_phonon_line_eV": 1.44, "relaxation_energy_eV": 1.05, "mean_phonon_energy_meV": null, "huang_rhys_factor": null, "classical_barrier_to_nonradiative_capture_eV": null, "emission_peak_if_radiative_eV": null, "emission_width_at_300_K_eV": null}}, "bader_charges": {"method": "Bader's partition of r²SCAN's density in our DFT code, on VASP's structures and spins, in units of e. They are usually much smaller than formal charges.", "by_the_cell's_charge": {"+1": {"guest": -0.73, "nearest_neighbours": [{"element": "Al", "count": 1, "mean_charge": 2.23, "in_the_perfect_crystal": 2.2}, {"element": "P", "count": 1, "mean_charge": -0.62, "in_the_perfect_crystal": -1.58}]}, "0": {"guest": -0.83, "nearest_neighbours": [{"element": "Al", "count": 1, "mean_charge": 2.25, "in_the_perfect_crystal": 2.2}]}, "−1": {"guest": -0.92, "nearest_neighbours": [{"element": "In", "count": 2, "mean_charge": 1.03, "in_the_perfect_crystal": 0.97}, {"element": "Al", "count": 2, "mean_charge": 2.22, "in_the_perfect_crystal": 2.2}]}}}, "second_code": {"method": "Our DFT code repeated the stable states in r²SCAN as single points on VASP's structures and spins, with its own PAW files and its own energies of the elements. It then searched each for a lower electronic state, with the spin free and the atoms held. The structures, the band edges, any change in a larger supercell and any hydrogen-like estimate are taken from the first calculation, so those aren't checked.", "levels_above_valence_band": {"(+1/0)": {"VASP_eV": 1.23, "dft_eV": 1.25, "difference_as_percent_of_the_gap": 0.7}, "(0/−1)": {"VASP_eV": 1.44, "dft_eV": 1.42, "difference_as_percent_of_the_gap": -1.0}}, "formation_energy_from_the_elements_in_mid_gap": {"VASP_eV": 1.46, "dft_eV": 1.45, "difference_as_percent": -1.0}, "search_by_charge": {"+1": "It found no state more than 0.05 eV lower.", "0": "It found no state more than 0.05 eV lower.", "−1": "It found no state more than 0.05 eV lower."}}, "g0w0": {"method": "Our DFT code ran G₀W₀ from r²SCAN, without spin–orbit coupling, on the host's own cell, with a k-mesh of 4×4×3, and on the defect's closed shells, with the supercell's 48 sites and one k-point. A closed shell's quasiparticle gives the level with the atoms held, and our own code corrects that for the cell's size, taking its charge as a point. VASP's energy of the relaxation that follows is added where an electron leaves, and subtracted where one arrives. A level that takes several electrons at once is the mean of its steps. These levels weren't converged in the cell's size or checked against measurements, and a d or f level can depend strongly on the functional from which G₀W₀ starts.", "host's_gap_eV": 2.49, "levels": {"(+1/0)": {"r²SCAN's_level_as_percent_of_HSE06's_gap": 54, "G₀W₀'s_level_above_its_valence_band_eV": 1.4, "as_percent_of_its_gap": 56, "steps": [{"from_charge": 1, "to_charge": 0, "G₀W₀'s_level_with_the_atoms_held_eV": 2.29, "r²SCAN's_relaxation_energy_eV": 0.72, "change_in_a_larger_supercell_eV": -0.17}]}, "(0/−1)": {"r²SCAN's_level_as_percent_of_HSE06's_gap": 64, "G₀W₀'s_level_above_its_valence_band_eV": 1.4, "as_percent_of_its_gap": 56, "steps": [{"from_charge": -1, "to_charge": 0, "G₀W₀'s_level_with_the_atoms_held_eV": 0.16, "r²SCAN's_relaxation_energy_eV": 1.05, "doubt": "Relaxed from its copy nearest the initial structure, the final state lies 0.19 eV lower in this supercell, so the relaxation energy is unsure by at least that difference.", "change_in_a_larger_supercell_eV": 0.18}]}}}}, "HSE06": {"method": {"name": "HSE06 supercell at one k-point, with the atoms relaxed from where r²SCAN left them after a search in PBEsol, and corrected for its size, with r²SCAN's changes of energy in a larger supercell of 96 atoms", "program": "Our DFT code, after the semilocal runs in VASP 6.6.1, with our own scripts for the search, the relaxations and the size correction", "known_error": "As it's run here, against 9 measured levels of interstitials (all in Si or Ge), this method was 0.13 eV off on average, or 12% of the gap (28% at worst), where guessing mid-gap is 26% off. Any that it didn't find in the gap (2) count as at its edge. That missed our pass mark, since it lacked over a fifth of the levels. It gave no value for 1 more. The tests of the method as it's run here weren't blind: the calculation, and our rules for which values count, were refined after results on those cases had been seen, though nothing was fitted to them."}, "values": {"host_band_gap_eV": 2.27, "stable_charges": [1, 0, -1], "transition_levels": [{"charges": "+1/0", "above_valence_band_eV": 1.28, "below_conduction_band_eV": 0.99}, {"charges": "0/-1", "above_valence_band_eV": 1.36, "below_conduction_band_eV": 0.9}], "capture_of_a_carrier": {"charge_before": -1, "captures": "hole", "zero_phonon_line_eV": 1.36, "relaxation_energy_eV": 1.15, "mean_phonon_energy_meV": null, "huang_rhys_factor": null, "classical_barrier_to_nonradiative_capture_eV": null, "emission_peak_if_radiative_eV": null, "emission_width_at_300_K_eV": null}}}, "DD-RSH-CAM": {"method": {"name": "DD-RSH-CAM supercell at one k-point, with the atoms relaxed from where r²SCAN left them after a search in PBEsol, and corrected for its size, with r²SCAN's changes of energy in a larger supercell of 96 atoms", "program": "Our DFT code, after the semilocal runs in VASP 6.6.1, with our own scripts for the search, the relaxations and the size correction", "known_error": "As it's run here, against 9 measured levels of interstitials (all in Si or Ge), this method was 0.23 eV off on average, or 20% of the gap (54% at worst), and mostly too high, where guessing mid-gap is 26% off. Any that it didn't find in the gap (2) count as at its edge. That missed our pass mark, since it lacked over a fifth of the levels. It gave no value for 1 more. The tests of the method as it's run here weren't blind: the calculation, and our rules for which values count, were refined after results on those cases had been seen, though nothing was fitted to them."}, "values": {"host_band_gap_eV": 2.38, "stable_charges": [1, 0, -1], "transition_levels": [{"charges": "+1/0", "above_valence_band_eV": 1.34, "below_conduction_band_eV": 1.04}, {"charges": "0/-1", "above_valence_band_eV": 1.43, "below_conduction_band_eV": 0.94}]}}}, "formation_energy_from_the_elements_in_mid_gap": {"about": "The guest comes from its element at 0 K, and any atom that it replaces returns to its own, so no compound limits their chemical potentials. The Fermi level is in the middle of HSE06's gap, and each method has its own lowest charge there. The elements have r²SCAN's structures and magnetic orders in each method, but for weak moments and moves worth under 0.05 eV, and any change that r²SCAN found in a larger supercell is added in each. Unless it's noted otherwise, the r²SCAN and rev-vdW-DF2 values are VASP's, shifted by our DFT code's difference from it on single points in r²SCAN. The HSE06 value comes from the same code and supercells as its levels, with no dispersion forces. The rev-vdW-DF2 value comes from single points in VASP on r²SCAN's structures and spins, at each charge within 0.5 eV of the lowest in r²SCAN. HSE06's and rev-vdW-DF2's formation energies haven't been checked against measurements.", "r²SCAN": {"program": "VASP, shifted towards our DFT code", "charge": 1, "energy_eV": 1.45}, "HSE06": {"program": "our DFT code", "charge": 1, "energy_eV": 1.58, "by_charge_with_fermi_level_at_valence_band_top_eV": {"+1": 0.45, "0": 1.73, "−1": 3.09}}, "rev-vdW-DF2": {"program": "VASP, shifted towards our DFT code", "charge": 1, "energy_eV": 1.25}, "agreement": {"on_the_sign": "they agree", "spread_eV": 0.33, "spread_as_percent_of_the_mean_size": 23}}, "explaining_quantities": {"about": "These are for the first supercell, and the charges that came out stable, except those whose energy is only an estimate. Each functional relaxes from the last one's structure, and stops once it's predicted to gain under 8 meV more (16 in r²SCAN, after its first step), so distances may be a few hundredths of an Å off its own minimum, or still the last one's. One k-point can split bonds that should be equal, by as much as 6% for a soft centre in a narrow gap, and so a splitting of that size doesn't show a real distortion. A guest's move off its site may be false too. Orbitals are Kohn–Sham ones at the supercell's one k-point, which misses the band edges, and count from that functional's own valence-band top with no correction for the cell's charge, so they aren't transition levels. The nearest atoms needn't all be bonded.", "host_band_edges_on_r²SCAN's_structure_with_the_mean_potentials_aligned": {"r²SCAN": {"valence_band_top_eV": 0.0, "conduction_band_bottom_eV": 1.92}, "HSE06": {"valence_band_top_eV": -0.27, "conduction_band_bottom_eV": 2.0}}, "host_static_permittivity_in_r²SCAN_principal_values": [10.9, 10.9, 11.0], "r²SCAN": {"moments_and_shares": "within VASP's atomic spheres", "by_charge": {"+1": {"nearest_atoms_Å": {"P": [2.19, 2.91], "Al": [2.23], "In": [3.08]}, "largest_move_of_a_host_atom_Å": 0.92, "the_cell's_moment_μB": 0, "highest_filled_orbital": {"eV": -0.38, "percent_on_the_guest": 1}, "lowest_empty_orbital": {"eV": 1.92, "percent_on_the_guest": 22}}, "0": {"nearest_atoms_Å": {"Al": [2.14], "P": [2.64], "In": [2.98, 3.01]}, "largest_move_of_a_host_atom_Å": 1.46, "the_cell's_moment_μB": 1, "moment_on_the_guest_μB": 0.09, "highest_filled_orbital": {"eV": 0.6, "percent_on_the_guest": 19}, "lowest_empty_orbital": {"eV": 1.69, "percent_on_the_guest": 14}}, "-1": {"nearest_atoms_Å": {"Al": [2.33, 2.33], "In": [2.63, 2.63], "P": [2.86]}, "the_cell's_moment_μB": 0, "highest_filled_orbital": {"eV": -0.12, "percent_on_the_guest": 13}, "lowest_empty_orbital": {"eV": 2.21, "percent_on_the_guest": 1}}}}, "HSE06": {"moments_and_shares": "Hirshfeld's and Voronoi's, in our DFT code", "by_charge": {"+1": {"nearest_atoms_Å": {"P": [2.17, 2.91], "Al": [2.23], "In": [3.08]}, "largest_move_of_a_host_atom_Å": 0.93, "the_cell's_moment_μB": 0, "highest_filled_orbital": {"eV": -0.42, "percent_on_the_guest": 1}, "lowest_empty_orbital": {"eV": 2.41, "percent_on_the_guest": 5}}, "0": {"nearest_atoms_Å": {"Al": [2.14], "P": [2.62], "In": [2.98, 3.02]}, "largest_move_of_a_host_atom_Å": 1.45, "the_cell's_moment_μB": 1, "moment_on_the_guest_μB": 0.11, "highest_filled_orbital": {"eV": 0.6, "percent_on_the_guest": 12}, "lowest_empty_orbital": {"eV": 2.1, "percent_on_the_guest": 9}}, "-1": {"nearest_atoms_Å": {"Al": [2.33, 2.34], "In": [2.64, 2.64], "P": [2.86]}, "the_cell's_moment_μB": 0, "highest_filled_orbital": {"eV": -0.16, "percent_on_the_guest": 8}, "lowest_empty_orbital": {"eV": 2.6, "percent_on_the_guest": 1}}}}, "DD-RSH-CAM": {"moments_and_shares": "Hirshfeld's and Voronoi's, in our DFT code", "by_charge": {"+1": {"nearest_atoms_Å": {"P": [2.17, 2.92], "Al": [2.22], "In": [3.08]}, "largest_move_of_a_host_atom_Å": 0.94, "the_cell's_moment_μB": 0, "highest_filled_orbital": {"eV": -0.41, "percent_on_the_guest": 1}, "lowest_empty_orbital": {"eV": 2.54, "percent_on_the_guest": 4}}, "0": {"nearest_atoms_Å": {"Al": [2.14], "P": [2.62], "In": [2.97, 3.01]}, "largest_move_of_a_host_atom_Å": 1.46, "the_cell's_moment_μB": 1, "moment_on_the_guest_μB": 0.11, "highest_filled_orbital": {"eV": 0.57, "percent_on_the_guest": 11}, "lowest_empty_orbital": {"eV": 2.23, "percent_on_the_guest": 8}}, "-1": {"nearest_atoms_Å": {"Al": [2.33, 2.33], "In": [2.63, 2.63], "P": [2.86]}, "the_cell's_moment_μB": 0, "highest_filled_orbital": {"eV": -0.16, "percent_on_the_guest": 7}, "lowest_empty_orbital": {"eV": 2.73, "percent_on_the_guest": 1}}}}}, "structure": {"host": {"relaxed_in": "r²SCAN", "relaxed_by": "our DFT code", "cell": {"a": 4.016, "c": 5.694}, "sites": [["In", "1a", 0, 0, 0], ["Al", "1c", 0.5, 0.5, 0.5], ["P", "2g", 0, 0.5, 0.2724]], "starting_structure": "a calculated one, made by putting other elements into a structure from the Materials Project or the Crystallography Open Database and relaxing it with the learned potential PET-OMat"}, "defect_in_r²SCAN": {"supercell_vectors_Å": [[-4.016, -8.033, -5.694], [4.016, -8.033, 5.694], [-8.033, 4.016, 5.694]], "the_16_nearest_atoms_from_the_guest_by_charge_Å": {"+1": [["P", 0.01, -2.18, 0.24], ["Al", 0.01, 1.21, -1.87], ["P", 0.03, 2.9, -0.21], ["In", 2.19, -1.55, 1.5], ["In", -2.18, -1.58, 1.53], ["P", -2.0, 0.58, 2.86], ["P", 2.02, 0.6, 2.85], ["In", -2.0, 2.62, 1.33], ["In", 2.04, 2.61, 1.3], ["P", -2.02, 0.66, -2.87], ["P", 2.03, 0.69, -2.9], ["Al", 0.0, -3.52, -1.67], ["Al", 0.01, 0.61, 4.15], ["P", -3.97, -1.4, -0.24], ["P", 3.99, -1.38, -0.25], ["Al", -3.99, 0.63, -1.5]], "0": [["Al", 0.06, 1.33, -1.68], ["P", 0.06, -2.56, 0.63], ["In", -2.03, -1.46, 1.61], ["In", 2.14, -1.44, 1.55], ["P", 0.11, 3.04, -0.06], ["P", -1.97, 0.81, -2.75], ["P", 2.08, 0.82, -2.77], ["In", -1.91, 2.72, 1.44], ["P", -1.94, 0.69, 2.99], ["P", 2.06, 0.67, 2.95], ["In", 2.1, 2.72, 1.45], ["Al", 0.05, -3.5, -1.46], ["P", -3.89, -1.3, -0.1], ["Al", -3.92, 0.74, -1.37], ["P", 4.03, -1.28, -0.13], ["Al", 0.08, 0.71, 4.27]], "-1": [["Al", 0.0, -1.91, 1.32], ["Al", -0.01, 1.92, 1.33], ["In", 2.16, 0.02, -1.5], ["In", -2.12, -0.02, -1.55], ["P", 0.0, 0.0, 2.86], ["P", -2.13, 2.08, 0.01], ["P", -2.11, -2.11, 0.04], ["P", 2.16, -2.06, 0.09], ["P", 2.14, 2.1, 0.09], ["P", 0.03, 0.0, -3.1], ["Al", -4.03, -2.04, 1.37], ["Al", -4.04, 2.03, 1.34], ["In", 2.05, 0.02, 4.28], ["In", -2.02, 0.02, 4.3], ["P", -0.01, -3.97, 2.61], ["In", 2.08, -4.01, -1.48]]}}}, "notes": {"on all the methods": ["Charges from +1 to −1 were calculated, in a supercell of 48 atoms whose images lie 10.6 Å apart. There, at one mean-value k-point, away from Γ, VASP relaxed 99 defect structures with PBEsol, and then, with r²SCAN, the best at each charge that the defect held. A relaxation stops, often at its first step in the second functional, once it is predicted to gain under 4 meV more in the first or 8 meV in the second (16 after its first step), and that gain is counted. One that runs out of steps may have up to 50 meV left. The size correction (after Kumagai and Oba) uses a static permittivity of 10.9 to 11.0 by axis. Of the structures in PBEsol, 72 began from random places, at charges of +1, 0 and −1. An earlier best structure at each such charge was also relaxed further in PBEsol, towards a tolerance of 0.2 meV. Where PBEsol left other forms near the best there, the lowest few were relaxed in r²SCAN too. Last, six in PBEsol began from the best structure of a nearby charge. That stage found no clearly lower state that is counted. Since the first supercell's size can decide between close structures, two more of them, at a charge of 0, were relaxed in r²SCAN in a larger one too. No clearly lower state came of that.", "Only its likeliest places and some random ones were calculated, so a lower one may have been missed.", "A guest that takes a host atom's site, and leaves that atom between the others, can count as this defect too, but the search often misses such forms. The values aren't compared with those of the two as separate defects, which may cost less.", "Only the nearest neighbours are listed, so longer bonds may be left out.", "Every value leaves out spin–orbit coupling, which in r²SCAN narrows the host's gap by 0.05 eV (3%).", "The host was relaxed with its symmetry kept. On a coarser k-mesh that both codes took, VASP's gap with the supercell's PAW files differs from our DFT code's in HSE06 by +0.003 eV (+0.1%), and in DD-RSH-CAM by +0.011 eV (+0.5%).", "DD-RSH-CAM's share of exact exchange comes from the electronic permittivity in r²SCAN, and wasn't made self-consistent. Fitted to the screening in the random-phase approximation on r²SCAN's bands, its inverse range is 1.22 Å⁻¹.", "The search can still miss a lower structure. In 91 settled defects of a random sample, twelve further random starting structures at each charge that they held lowered the least energy at some Fermi level by over 0.1 eV in 11, in r²SCAN's first supercell. The median of those falls was 0.4 eV (17% of the gap), and the largest 1.9 eV. Counting unstable charges too, 27 of 424 states fell by over 0.1 eV. This record's search had one more round than was tested there, and how often that still misses a structure wasn't measured.", "To scale any error here, 0.1 eV is 4.4% of this crystal's gap in HSE06. The tests and other runs of ours that the methods' notes cite mostly used earlier builds of the programs."], "on r²SCAN": ["Aligned by the mean electrostatic potential, HSE06's valence-band top lies 0.27 eV below r²SCAN's, and its conduction-band bottom 0.08 eV above r²SCAN's, whose gap is 1.92 eV with the supercell's settings. Unless it is said below, a deep level stays put while those edges move, so its depth changes by that edge's shift.", "With r²SCAN, VASP also relaxed the states that are stable or nearly so in a larger supercell, of 96 atoms whose images lie 13.9 Å apart, and corrected them likewise. That changed their energies by 0.00 eV at +1, −0.17 eV at 0 and +0.01 eV at −1. The results include those changes, while the structures and the relaxation that follows a capture are the first cell's. Any other charge takes the change of the nearest one that was repeated. Counting from the valence-band top, the first cell alone gave (+1/−1) at 1.33 eV. A still larger cell might move (+1/0) and (0/−1) by up to as much again, either way.", "At a charge of −1, it has 2 Al at 2.33 Å and 2 In at 2.63 Å. At a charge of 0, with one unpaired electron and 55% of the atoms' spin on one P, it has 1 Al at 2.14 Å, and one P atom has moved 1.5 Å away from it. At a charge of +1, it has 1 P at 2.19 Å and 1 Al at 2.23 Å, and one P atom has moved 0.9 Å away from it.", "These energies put the crystal 14 meV per atom above its competing phases of other formulas, which is within the functional's error, so it is taken as level with them, which narrows the chemical potentials' range or fixes them. From its element at 0 K, whatever else that would form, it costs 1.88 eV less.", "At a charge of −1 the defect can capture a hole from the valence-band top, which frees 1.44 eV. The atoms then rearrange, by 15.6 amu^½ Å in mass-weighted distance, and give 1.05 eV to phonons, so the emission peaks at 0.39 eV. Of that relaxation, 0.04 eV is the correction for the cell's size, mostly for the ions' polarisation beyond it. The motion and its forces are only those within the cell. An atom moves by 1.5 Å or more, even to the nearest copy of the final structure. Any error in HSE06's gap passes into these energies. So this capture's relaxation probably includes a step from one well to another, which one pair of parabolas doesn't describe, and no phonon energy, Huang–Rhys factor, barrier or width is given. The two charges' structures weren't found in matching places and orientations, and copies that are alike in the crystal can differ in energy in this supercell at its one k-point. So the final state was relaxed again from its copy nearest the initial structure, and ended 0.19 eV lower. The relaxation above is to the state as first found, and is unsure by at least that difference, which is 18% of it. With the atoms held, the captured hole's level lies near its band as the supercell's own run has that, which needn't be at the edge from which these energies count. So it may be mixed with that band's states, which would weaken the forces, and the phonons' energy, the Huang–Rhys factor and any emission's width aren't settled. By these energies so much of what the capture frees goes to phonons that it would hardly give light, so its peak is only for information. In our tests of an earlier version of this method in GaN, emission peaks were 0.15 to 0.9 eV too low, or 4 to 26% of its gap.", "Cl₂ is taken as no richer than at 1000 K and 1 bar, and all else is at 0 K.", "The charge 0 is stable by only 0.11 eV, which is within this method's error, so it may not be stable at all.", "The chemical potentials rest on energies at 0 K in r²SCAN, by our DFT code, of the elements, the host and any competing phases, each relaxed within its symmetry and searched for lower magnetic states in small cells. Those phases were picked from lists of known and predicted crystals by earlier calculations and learned potentials' estimates, so one may have been missed. Unmeasured cells that seem to be only the host with a little of the guest weren't counted."], "on HSE06": ["Our DFT code then relaxed the perfect cell and three of the defect's structures in HSE06, on the same lattice. The perfect cell's atoms hardly moved. The valence-band top and the gap of 2.27 eV are HSE06's by our DFT code for the crystal's own cell, whose atoms were relaxed likewise, but on a k-mesh and with its symmetry kept. That hardly changed the gap.", "At each structure's end our DFT code searched for a lower electronic state, with the net spin free. The atoms were held in that search, so it can miss a state that is lower only once they have moved. For the states that count it found none more than 0.03 eV lower.", "With r²SCAN, VASP also relaxed the states that are stable or nearly so in a larger supercell, of 96 atoms whose images lie 13.9 Å apart, and corrected them likewise. That changed their energies by 0.00 eV at +1, −0.17 eV at 0 and +0.01 eV at −1. HSE06 wasn't run in that cell, and its energies at those charges are given the same changes. A still larger cell might move a level by up to as much again, either way. Any other charge takes the change of the nearest one that was repeated.", "As the Fermi level rises through the gap, the defect's charge goes from +1 to 0, then −1. (+1/0) lies 1.28 eV above the valence-band top and 0.99 eV below the conduction-band bottom. (0/−1) lies 1.36 eV above the valence-band top and 0.90 eV below the conduction-band bottom.", "Counting from the valence-band top, the study from r²SCAN's energies, in the same gap, has (+1/0) at 1.23 eV; (0/−1) at 1.44 eV.", "At a charge of −1, it has 2 Al at 2.33 Å and 2 In at 2.64 Å. At a charge of 0, with one unpaired electron and 50% of the atoms' spin on one P, it has 1 Al at 2.14 Å, and one P atom has moved 1.4 Å away from it. At a charge of +1, it has 1 P at 2.17 Å and 1 Al at 2.23 Å, and one P atom has moved 0.9 Å away from it.", "The defect's own relaxation in HSE06 gained 0.01 eV at +1, 0.01 eV at 0 and 0.01 eV at −1.", "At a charge of −1 the defect can capture a hole from the valence-band top, which frees 1.36 eV. The atoms then rearrange, by 15.5 amu^½ Å in mass-weighted distance, and give 1.15 eV to phonons, so the emission peaks at 0.21 eV. Of that relaxation, 0.04 eV is the correction for the cell's size, mostly for the ions' polarisation beyond it. The motion and its forces are only those within the cell. An atom moves by 1.5 Å or more, even to the nearest copy of the final structure. Any error in HSE06's gap passes into these energies. So this capture's relaxation probably includes a step from one well to another, which one pair of parabolas doesn't describe, and no phonon energy, Huang–Rhys factor, barrier or width is given. The two charges' structures weren't found in matching places and orientations, and copies that are alike in the crystal can differ in energy in this supercell at its one k-point. So the final state was relaxed again from its copy nearest the initial structure, and ended 0.18 eV lower. The relaxation above is to the state as first found, and is unsure by at least that difference, which is 16% of it. By these energies so much of what the capture frees goes to phonons that it would hardly give light, so its peak is only for information. This hybrid's light, as it's calculated here, wasn't checked against measurement.", "The charge 0 is stable by only 0.04 eV, which is within this method's error, so it may not be stable at all.", "The search can miss holes that are trapped on separate anions, and the hybrid was given a further start for them only where its notes say so, on one choice of atoms. So a state with several holes may lie lower than any here, by some tenths of an eV or more, which would move or add levels on the valence band's side."], "on DD-RSH-CAM": ["Our DFT code then relaxed the perfect cell and three of the defect's structures in DD-RSH-CAM, on the same lattice. The perfect cell's atoms moved by up to 0.01 Å, which gained 0.00 eV, and the defect's structures were given the same moves beforehand. The valence-band top and the gap of 2.38 eV are DD-RSH-CAM's by our DFT code for the crystal's own cell, whose atoms were relaxed likewise, but on a k-mesh and with its symmetry kept. That hardly changed the gap. DD-RSH-CAM's share of exact exchange falls from 100% at short range to 12% at long range, which is the inverse of the crystal's electronic permittivity, and is half way between at 0.4 Å.", "At each structure's end our DFT code searched for a lower electronic state, with the net spin free. The atoms were held in that search, so it can miss a state that is lower only once they have moved. For the states that count it found none more than 0.03 eV lower.", "With r²SCAN, VASP also relaxed the states that are stable or nearly so in a larger supercell, of 96 atoms whose images lie 13.9 Å apart, and corrected them likewise. That changed their energies by 0.00 eV at +1, −0.17 eV at 0 and +0.01 eV at −1. DD-RSH-CAM wasn't run in that cell, and its energies at those charges are given the same changes. A still larger cell might move a level by up to as much again, either way. Any other charge takes the change of the nearest one that was repeated.", "As the Fermi level rises through the gap, the defect's charge goes from +1 to 0, then −1. (+1/0) lies 1.34 eV above the valence-band top and 1.04 eV below the conduction-band bottom. (0/−1) lies 1.43 eV above the valence-band top and 0.94 eV below the conduction-band bottom.", "Counting from the valence-band top, the study from r²SCAN's energies, in HSE06's gap of 2.3 eV, has (+1/0) at 1.23 eV; (0/−1) at 1.44 eV. That puts (+1/0) 1.03 eV and (0/−1) 0.82 eV below HSE06's conduction-band bottom.", "At a charge of −1, it has 2 Al at 2.33 Å and 2 In at 2.63 Å. At a charge of 0, with one unpaired electron and 50% of the atoms' spin on one P, it has 1 Al at 2.14 Å, and one P atom has moved 1.5 Å away from it. At a charge of +1, it has 1 P at 2.17 Å and 1 Al at 2.22 Å, and one P atom has moved 0.9 Å away from it.", "The defect's own relaxation in DD-RSH-CAM gained 0.01 eV at +1, 0.01 eV at 0 and 0.01 eV at −1.", "At a charge of −1 the defect can capture a hole from the valence-band top, which frees 1.43 eV. Its luminescence isn't settled, since a carrier has a wide orbital, which in so small a cell gains too much by exchange with itself, so these numbers are only for information. Of that relaxation, 0.04 eV is the correction for the cell's size, mostly for the ions' polarisation beyond it. The motion and its forces are only those within the cell. An atom moves by 1.5 Å or more, even to the nearest copy of the final structure. Any error in DD-RSH-CAM's gap passes into these energies. So this capture's relaxation probably includes a step from one well to another, which one pair of parabolas doesn't describe, and no phonon energy, Huang–Rhys factor, barrier or width is given. The two charges' structures weren't found in matching places and orientations, and copies that are alike in the crystal can differ in energy in this supercell at its one k-point. So the final state was relaxed again from its copy nearest the initial structure, and ended 0.18 eV lower. The relaxation above is to the state as first found, and is unsure by at least that difference, which is 16% of it.", "The charge 0 is stable by only 0.04 eV, which is within this method's error, so it may not be stable at all.", "The search can miss holes that are trapped on separate anions, and the hybrid was given a further start for them only where its notes say so, on one choice of atoms. So a state with several holes may lie lower than any here, by some tenths of an eV or more, which would move or add levels on the valence band's side."]}, "run_times": ["HSE06 single point, with a search for lower states, in our DFT code, 2 runs (48 to 49 atoms): 112 to 665 s each on 8 vCPUs (AMD EPYC, Intel Xeon).", "HSE06 relaxation, with a search for lower states, in our DFT code, 5 runs (48 to 49 atoms): 142 to 529 s each on 8 vCPUs (AMD EPYC, Intel Xeon).", "HSE06 band edges of the host in our DFT code, 2 runs (4 atoms): 9 to 10 s each on 16 vCPUs (Intel Xeon).", "HSE06 relaxation of the host's own cell in our DFT code (4 atoms): 10 s on 8 vCPUs (Intel Xeon).", "DD-RSH-CAM single point, with a search for lower states, in our DFT code, 2 runs (48 to 49 atoms): 168 to 273 s each on 8 vCPUs (AMD EPYC).", "DD-RSH-CAM relaxation, with a search for lower states, in our DFT code, 5 runs (48 to 49 atoms): 78 to 616 s each on 8 vCPUs (AMD EPYC, Intel Xeon).", "DD-RSH-CAM band edges of the host in our DFT code, 2 runs (4 atoms): 7 to 12 s each on 16 vCPUs (AMD EPYC, Intel Xeon).", "DD-RSH-CAM relaxation of the host's own cell in our DFT code (4 atoms): 28 s on 8 vCPUs (Intel Xeon).", "HSE06 single point of a reference in our DFT code (2 atoms): 5 s on 8 vCPUs (AMD EPYC).", "r²SCAN single point, with a search for lower states, in our DFT code, 4 runs (48 to 49 atoms): 30 to 68 s each on 8 vCPUs (AMD EPYC, Intel Xeon).", "r²SCAN single point of a reference in our DFT code (2 atoms): 4 s on 8 vCPUs (AMD EPYC).", "G₀W₀ of the host in our DFT code (4 atoms): 7 s on 16 vCPUs (AMD EPYC).", "G₀W₀ of a doped supercell in our DFT code, 2 runs (49 atoms): 50 to 100 s each on 16 vCPUs (AMD EPYC)."]}